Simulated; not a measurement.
{"formula": "LiTlPu2S4", "space_group": "Cmcm", "property": "magnetic ordering temperature, exchange couplings and magnons", "method": {"name": "r²SCAN fit to collinear orders' energies, with a classical Monte Carlo", "program": "The DFT code and UppASD 6.0.2", "known_error": "Our tests had too few crystals with such spins to give its error."}, "notes": ["The couplings are from the energies of collinear orders, with the relaxed crystal held. 17 runs were made, in cells of up to 32 atoms. The k-meshes have 24 to 48 points.", "The Curie–Weiss temperature is much rougher than an ordering temperature, and can have the wrong sign where couplings compete.", "With the same couplings, quantum spins S would have mean-field and Curie–Weiss temperatures (S + 1)/S times as large as these classical ones.", "The remaining notes are on the crystal's structure and ground state.", "A partly filled 5f shell has several states in r²SCAN, and a calculation can end in one that is up to 0.1 eV per atom above the lowest, with another gap and another ranking of the magnetic orders.", "r²SCAN puts the filled 5f levels of plutonium too high and the empty ones too low, so the real gap may be much wider than r²SCAN's.", "With spin–orbit coupling a gap in r²SCAN is usually too narrow, so it needn't be nearer the real one than the gap without.", "r²SCAN can choose the wrong magnetic order, or give one to a crystal that really has none."], "caution": "Some of these results are doubtful; see the notes after them.", "values": {"neel_temperature_K": null}, "structure": {"cell": {"a": 4.106, "b": 13.793, "c": 14.112}, "sites": [["Li", "4c", 0, 0.1676, 0.25], ["Tl", "4c", 0, 0.8979, 0.25], ["Pu", "8f", 0, 0.3682, 0.5587], ["S", "4a", 0, 0, 0], ["S", "4c", 0, 0.5738, 0.25], ["S", "8f", 0, 0.2577, 0.1073]], "relaxed_in": "r²SCAN", "starting_structure": "a calculated one from the Alexandria database"}, "ground_state": {"method": "r²SCAN", "program": "dft", "energy_above_hull_meV_per_atom": 16, "magnetic_order": "antiferromagnetic"}, "notes_on_the_results": {"notes": ["The fit is too poor for any of the figures below to be given as a value. Such a misfit comes from couplings of more than two spins, from orbitals that are filled differently in different orders, or from longer couplings than could be fitted.", "They are fitted to E = −Σ J e·e over pairs of unit vectors, so a positive J favours parallel spins. There are 7 couplings, out to 7.2 Å, which take in those of longer bonds. Of the couplings, 5 are too small to tell from none, and taken as none. The fit has no separate term for one bond within that reach, at 7.16 Å, so its coupling is either missing or taken in by others. The fit misses the energies by 11 meV per spin, where those energies span 54 meV per spin. The spins are Pu 5.0 μB, by the orders' net moments. Spin–orbit coupling is left out, and the functional describes the f moments of Pu badly, so what follows may be far from the truth.", "The chief couplings in meV, each with the first atom's number of such neighbours: Pu–Pu +16.9 (1 at 5.40 Å), +7.4 (2 at 6.78 Å).", "All of one atom's couplings add up to: Pu +31.8 meV.", "In the model this order is stable against every small turn, so no spiral, canting or other order lies lower.", "In a classical Monte Carlo (UppASD) it orders at 3.6 K, against 123 K in mean field. Its couplings of over a twentieth of the strongest join the spins only into chains. The Monte Carlo's figure then rests on what little holds the order together, and on the shape of the sample that was simulated, so it isn't given as a value. Whether and where the real crystal orders would also depend on quantum fluctuations and on the anisotropy, which is left out. The Curie–Weiss temperature is +123 K for these classical spins.", "Magnons, by UppASD's linear spin-wave theory without anisotropy: their band is 25 meV wide, and a softer mode lies below the long waves, so no speed is given for them.", "The remaining notes are on the crystal's structure and ground state.", "The ground state's moments on plutonium are the spins alone, without the orbital moments that spin–orbit coupling brings. The real moments on plutonium, and their order, may be quite different, or they may vanish.", "The ground state's band edges weren't searched for again with spin–orbit coupling, so its gap with that may be too wide."]}, "run_times": {"this_property": ["r²SCAN single point, 14 runs (spin-polarised): from 33 s (16 atoms, 48 k-points) to 3.5 min (32 atoms, 40 k-points) on 16 vCPUs, summing to 26 min.", "r²SCAN single point, 3 runs (16 atoms, 48 k-points, spin-polarised): 2.2 to 5.1 min each on 4 vCPUs (Intel Xeon), summing to 11 min.", "UppASD, classical Heisenberg Monte Carlo temperature scan with the model's ground state and spin waves (8 spins and 12 couplings per cell, supercells of some thousands of spins): 27 s on 16 vCPUs (Intel Xeon).", "Together these used 7.9 vCPU-hours."]}}